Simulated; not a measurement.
{"subject": "Diffusion of one Re adatom on Os(0001)", "series": ["Adatoms on Os(0001), in which the adatom changes", "Re adatoms on metals' close-packed faces, in which the substrate's metal changes"], "substrate": "The cell has Os₆₄ and one adatom, in 10.92 × 10.92 Å at 60°, and is 22.0 Å high. It was cut from the hcp crystal (a = 2.731 Å in r²SCAN+rVV10, and r²SCAN+rVV10's c/a of 1.578), with close-packed rows along x, and its lowest 32 atoms are held. The clean slab was relaxed in each semilocal method, also from one random shake, which found nothing lower by over 0.02 eV. No other reconstruction was tried, whatever the real face does.", "method": {"r²SCAN+rVV10": "Plane-wave PAW in the DFT code, with a cutoff of 570 eV (the middle of a smooth one), 3 × 3 k-points centred on Γ, Gaussian smearing of 0.15 eV extrapolated to zero, and a dipole correction. Sites and saddles were run without spin, unless a test of each found a lower magnetic state. Each site and saddle is converged to 0.03 eV/Å on DFT's own forces, and each saddle's DFT curvature along its path is negative or nearly zero, unless a doubt says otherwise. Forces had an SCF tolerance of 1e-6 eV an atom, which is looser than the default. Each energy had the default, and the program's search for lower electronic states.", "PBEsol": "Converged in the same way at its own lattice constant (-0.1%), with a cutoff of 420 eV. Its points began at r²SCAN+rVV10's, and it had no search of its own for other sites or paths.", "RPBE": "Converged in the same way at its own lattice constant (+1.2%), with a cutoff of 420 eV. Its points began at r²SCAN+rVV10's, and it had no search of its own for other sites or paths.", "search": "The learned potential PET-MAD-S v1.6.0, corrected to this case's 14 r²SCAN+rVV10 points, proposed the structures. From 6 unlike places it found 2 sites and traced 2 paths between sites, and 1 exchange with one surface atom, of which DFT followed the lowest if it came within about 0.6 eV of the hops. Every energy here is DFT's, but which sites a saddle joins, and the stability of each point in other directions, rest on that corrected potential. An exchange that DFT didn't follow can still end far below the adatom's lowest site.", "left_out": "The energies have no zero-point or thermal part, and no spin–orbit coupling. The cell is neutral, and the surface has no defects but those named."}, "known_errors": ["Against 87 measured barriers on flat faces, mostly of metals, r²SCAN+rVV10's median error is 26% (0.08 eV), more often too high than too low, which misses our mark of 20%. Between cases that share an adatom or a substrate and differ by over 0.1 eV, it has the right order in 169 of 186 pairs, with a mean error of 47% of the mean difference. The measurements have errors too, and those of different laboratories sometimes differ severalfold. On the 67 that all three have, the median errors are 25% in r²SCAN+rVV10, 26% in PBEsol and 19% in RPBE.", "Against 26 measured adsorption energies of metal atoms, nearly all on metals, r²SCAN+rVV10's median error is 26% (0.53 eV; always guessing the measured median gives 15%), and it binds too strongly in 21. That misses our mark of 10%.", "A harder search from other starts, begun on another potential, was made for 24 random cases of this sort. It changed none of 31 barriers by over 0.03 eV, and 2 more had a value in only one of the searches. Rearranged structures are only met by chance, and it met one over 0.1 eV below the usual search's lowest in 1 of those cases. In one its lowest site was 1.6 eV (20%) higher.", "In 15 random cases on flat metals, two more layers with a finer k-mesh and more vacuum changed barriers by a mean of 0.01 eV (2% of their mean size) and at most 0.03 eV, and adsorption energies by a mean of 0.04 eV (1% or less of their mean size) and at most 0.14 eV. In 1 case the larger cell gave no barrier. In one more the two cells' lowest sites were unlike structures, 2.8 eV apart.", "In 11 random cases on flat metals, a wider cell changed barriers by a mean of 0.01 eV (3% of their mean size) and at most 0.07 eV, and adsorption energies by a mean of 0.04 eV (1% of their mean size) and at most 0.11 eV. In one more the two cells' lowest sites were unlike structures, 1.1 eV apart."], "meanings": "An adsorption energy is from the clean slab and the free atom, and is negative where the atom binds. A barrier for hopping is the highest saddle on the lowest route that was found from the adatom's lowest site to a copy of it, less that site's energy. A structure counts as rearranged, and not as a site, if an atom of the slab has left its place, or if the adatom lies over 2 Å below where it would touch the slab from above (by covalent radii).", "energies_eV": {"barrier for hopping, in the easiest direction": {"r²SCAN+rVV10": 0.786, "PBEsol": 0.78, "RPBE": 0.747}, "adsorption energy": {"r²SCAN+rVV10": -6.364, "PBEsol": -7.108, "RPBE": -5.667}}, "agreement_between_methods": ["The barrier for hopping spans 0.039 eV among these 3 methods, or 5% of their mean size.", "The adsorption energy spans 1.441 eV among these 3 methods, or 23% of their mean size.", "They agree on the sign of each energy that more than one of them gives."], "rates_per_second": {"about": "At 25, 100, 250 and 400 °C, for crossing one copy of that saddle from the site that its barrier counts from, by transition-state theory with no tunnelling or recrossing. Every method takes r²SCAN+rVV10's prefactors, which treat the adatom alone, on a held slab, as a quantum harmonic oscillator. The prefactors haven't been checked against measurements, and an error of 0.1 eV in a barrier changes a rate 49-fold at 25 °C and 5.6-fold at 400 °C.", "hopping, in the easiest direction": {"prefactor": "2.8e12, 2.8e12, 2.8e12, 2.8e12 (from vibrations of 3.3, 3.3 and 6.1 THz at the site, and 4.1 and 5.9 THz across the saddle)", "r²SCAN+rVV10": "1.4e-1, 6.7e1, 7.4e4, 3.6e6", "PBEsol": "1.8e-1, 8.1e1, 8.5e4, 4.0e6", "RPBE": "6.6e-1, 2.3e2, 1.8e5, 7.1e6", "fastest_over_slowest": "4.6, 3.4, 2.4, 2"}}, "routes_in_r²SCAN+rVV10": {"barrier for hopping, in the easiest direction": "Routes of this height span the whole plane. On the corrected potential one of them has 2 moves, of 1.6 and 1.6 Å, and advances by (-1.4, 2.4) Å."}, "sites_and_saddles_in_r²SCAN+rVV10": {"lowest site": {"place": "an hcp hollow (above an atom of the second layer)", "nearest_neighbours_A": "3 Os at 2.37", "height_over_the_clean_slab's_outermost_atom_A": 1.74, "most_displaced_atom_of_the_slab": "Os, by 0.15 Å", "adatom's_Bader_charge_e": 0.16, "adatom's_Hirshfeld_moment_muB": 0.0, "change_in_the_work_function_eV": -0.72, "atoms_around_the_adatom_A": "Re 0.00 0.00 0.00; Os -1.47 -0.85 -1.65; Os 1.47 -0.85 -1.65; Os 0.00 1.70 -1.65; Os 2.76 1.59 -1.74; Os -2.76 1.59 -1.74; Os 0.00 -3.19 -1.74; Os 0.00 0.00 -3.84"}, "saddle of the hop": {"energy_over_the_lowest_site_eV": 0.786, "place": "a bridge", "nearest_neighbours_A": "2 Os at 2.30", "height_over_the_clean_slab's_outermost_atom_A": 1.75, "most_displaced_atom_of_the_slab": "Os, by 0.21 Å", "adatom's_Bader_charge_e": 0.13, "adatom's_Hirshfeld_moment_muB": 0.0, "change_in_the_work_function_eV": -0.69, "adatom's_rough_share_of_the_motion_along_the_path": 0.9, "atoms_around_the_adatom_A": "Re 0.00 0.00 0.00; Os -0.69 -1.41 -1.69; Os 0.87 1.30 -1.69; Os -1.93 1.12 -1.63; Os 2.18 -1.26 -1.68; Os 0.79 -0.46 -3.84; Os -0.57 3.51 -1.74; Os -3.33 -1.26 -1.74; Os 3.56 1.13 -1.75; Os 0.80 -3.65 -1.75"}, "other site 1": {"energy_over_the_lowest_site_eV": 0.438, "place": "an fcc hollow (above no atom of the second layer)", "nearest_neighbours_A": "3 Os at 2.36", "height_over_the_clean_slab's_outermost_atom_A": 1.74, "most_displaced_atom_of_the_slab": "Os, by 0.18 Å", "adatom's_Bader_charge_e": 0.16, "adatom's_Hirshfeld_moment_muB": 0.0, "change_in_the_work_function_eV": -0.66, "atoms_around_the_adatom_A": "Re 0.00 0.00 0.00; Os -1.48 0.86 -1.63; Os 0.00 -1.71 -1.63; Os 1.48 0.86 -1.63; Os 0.00 3.19 -1.73; Os -2.77 -1.60 -1.73; Os 2.77 -1.60 -1.73; Os 0.00 1.56 -3.83; Os 1.36 -0.78 -3.83; Os -1.36 -0.78 -3.83"}}, "clean_surface": {"work_function_eV": {"r²SCAN+rVV10": 5.48, "PBEsol": 5.47, "RPBE": 5.2}, "top_layer's_d_band_centre_from_the_Fermi_level_eV": {"r²SCAN+rVV10": {"Os": -1.7}}}, "free_atom": {"moment_muB": {"r²SCAN+rVV10": 5.0, "PBEsol": 5.0, "RPBE": 5.0}}, "run_times": ["r²SCAN+rVV10 relaxation of a bulk metal in the DFT code (2 atoms): 18 s on 8 vCPUs (AMD EPYC).", "r²SCAN+rVV10 relaxation of a clean slab (64 atoms): 483 s on 16 vCPUs (AMD EPYC).", "search for sites and paths on the learned potential PET-MAD-S v1.6.0 (65 atoms): 164 s on 8 vCPUs (Intel Xeon).", "r²SCAN+rVV10 single points that steer the search in the DFT code, 2 runs (65 atoms): 19 s each on one H100.", "search for sites and paths on the learned potential PET-MAD-S v1.6.0, corrected to the DFT points so far, 2 runs (65 atoms): 143 to 145 s each on 8 vCPUs (AMD EPYC, Intel Xeon).", "r²SCAN+rVV10 points that settle a minimum, and its search for lower states, in the DFT code, 2 runs (65 atoms): 50 to 66 s each on one H100.", "r²SCAN+rVV10 points that settle a saddle, and its search for lower states, in the DFT code (65 atoms): 58 s on one H100.", "r²SCAN+rVV10 single point of a clean slab, with the search for lower states, in the DFT code (64 atoms): 1,715 s on 16 vCPUs (Intel Xeon).", "r²SCAN+rVV10 states of a free atom in the DFT code (1 atoms): 43 s on 8 vCPUs (AMD EPYC).", "r²SCAN+rVV10 single points for the adatom's vibrations in the DFT code, 2 runs (65 atoms): 25 to 27 s each on one H100.", "PBEsol relaxation of a bulk metal in the DFT code (2 atoms): 9 s on 8 vCPUs (AMD EPYC).", "PBEsol relaxation of a clean slab, 2 runs (64 atoms): 23 to 319 s each on 16 vCPUs (AMD EPYC).", "PBEsol single point of a clean slab, with the search for lower states, in the DFT code (64 atoms): 318 s on 16 vCPUs (AMD EPYC).", "PBEsol states of a free atom in the DFT code (1 atoms): 11 s on 8 vCPUs (AMD EPYC).", "PBEsol points that settle a minimum, and its search for lower states, in the DFT code (65 atoms): 29 s on one H100.", "PBEsol points that settle a saddle, and its search for lower states, in the DFT code (65 atoms): 33 s on one H100.", "RPBE relaxation of a bulk metal in the DFT code (2 atoms): 9 s on 8 vCPUs (AMD EPYC).", "RPBE relaxation of a clean slab, 2 runs (64 atoms): 32 to 323 s each on 16 vCPUs (AMD EPYC).", "RPBE single point of a clean slab, with the search for lower states, in the DFT code (64 atoms): 361 s on 16 vCPUs (AMD EPYC).", "RPBE states of a free atom in the DFT code (1 atoms): 10 s on 8 vCPUs (AMD EPYC).", "RPBE points that settle a minimum, and its search for lower states, in the DFT code (65 atoms): 35 s on one H100.", "RPBE points that settle a saddle, and its search for lower states, in the DFT code (65 atoms): 32 s on one H100."]}